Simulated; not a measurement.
{"property": "adsorption energy", "adsorbate": "PCl3", "adsorbate_name": "phosphorus trichloride", "adsorbate_formula": "Cl3P", "surface": "TiN(111), with a full layer of NH in the places of the next N", "series": ["Adsorption of the compounds MCl3 on TiN(111), with a full layer of NH in the places of the next N, changing the central atom M"], "definition": "The energy of the slab with one adsorbate, less those of the relaxed clean slab and the free adsorbate, so that a negative one means binding. It has no zero-point, thermal or spin–orbit term.", "method": "Plane-wave PAW DFT, with a dipole correction and Gaussian smearing of 0.2 eV, extrapolated to none. r²SCAN+rVV10 relaxed the slabs at a cutoff of 570 eV with a shifted 2×2 mesh, and their energies are single points with a shifted 3×3 mesh. rev-vdW-DF2 and vdW-DF2 each relaxed the lowest structure and its references again, with no search of its own (so a looser form may be lower in it) and with the slab scaled to its own lattice, at 510 eV (570 for vdW-DF2). The free adsorbate is in a box, at Γ with 0.01 eV of smearing. The DFT code's cutoffs are the middle of a smooth edge, and its single points have its search for lower electronic states. The slab's runs have no spin.", "slab": "The slab was cut from the bulk crystal, with 7 atomic layers, of which 4 are Ti. The lowest 3 are held at the bulk's places. A held layer of O covers its back. Its cell has 48 Ti, 48 N, 12 H and 12 O, and one adsorbate on one side, which is 1.08 per nm².", "search": "The learned potential PET-MAD with D3 and another learned potential proposed poses from 208 starts and 48 further moves. DFT took a few steps in 10 trials, and went on to relax 4. The search was for the whole molecule, and didn't look for its reactions, whose products may lie much lower. Starts were put in contact, so a barrier may lie between the gas and a structure here.", "known_errors": "This sort of face wasn't checked against measurements. On others r²SCAN+rVV10 mostly bound small adsorbates too strongly, with mean errors of 23% for atoms, radicals and CO on bare metals, 31% for other molecules there and 41% on bare conducting compounds. Against the RPA on its own structures, on Cu, Ru, Mo and TiN, r²SCAN+rVV10 bound molecules more strongly by 0.42 eV on average (44%, in 38 cases), and atoms and radicals by 0.45 eV (12%, in 17). rev-vdW-DF2 did so by 21% and 13%. In 70 random cases, two searches that were at least as thorough as this one differed by over 0.05 eV in five (by up to 1.2 eV, or about 50%), and in a sixth only one of them found a minimum with the molecule whole. So a lower structure is missed in a few per cent or more. In 25 cases, 1.3 to 2 times the area moved the energy by 0.02 eV on average (1%), and 0.19 at most. On ten metallic faces two more held layers moved CO's and O's energies by 0.06 eV on average (2%), and by 0.13 at most.", "notes": ["The full, ordered layer is an idealised ending."], "adsorption_energy_eV": {"r²SCAN+rVV10": -0.42, "rev-vdW-DF2": -0.37, "vdW-DF2": -0.44}, "agreement": "The 3 functionals agree on the sign. They span 0.07 eV, or 17% of r²SCAN+rVV10's value.", "in_r²SCAN+rVV10": {"geometry": {"about": "A bond here is a distance within 0.4 Å of the sum of two covalent radii, or 0.3 Å with H.", "binding": "No atom of it is within bonding distance of the surface, and it has no ordinary hydrogen bond.", "pair_that_comes_nearest_to_a_bond_ang": {"adsorbate Cl to surface H": 2.75}, "height_of_its_lowest_Cl_over_the_outermost_N_ang": 3.23, "its_most_changed_bonds_free_and_adsorbed_ang": {"P–Cl": [[2.055, 2.067], [2.055, 2.067], [2.056, 2.066]]}, "largest_move_in_the_slab_but_for_H_ang": {"N": 0.01}, "shortest_distance_to_its_periodic_images_ang": 7.76}, "parts_of_the_energy_eV": {"straining_the_slab": 0.0, "straining_the_adsorbate": 0.0, "joining_the_two_in_those_shapes": -0.42}, "rVV10's_term_within_the_whole_eV": -0.32, "bader_charges_e": {"net_on_the_adsorbate's_atoms": -0.06}, "dipole_of_the_free_adsorbate_debye": 0.48, "work_function_clean_and_covered_eV": [2.49, 2.56], "vibrations": {"about": "Harmonic and unscaled. The slab is fixed. Modes against the surface are rough, and those under 100 cm⁻¹ aren't listed.", "free_per_cm": [505, 486, 486, 255, 183, 183], "adsorbed_per_cm": [449, 415, 414, 234, 171, 171], "change_of_zero_point_energy_on_adsorption_eV": 0.0}, "other_relaxed_structures": [{"binding": "Its P is bonded to 3 N of the surface, in a hollow with no atom of the next layer beneath it. It accepts 3 hydrogen bonds.", "closest_bonds": ["adsorbate P (which had bonds to 3 Cl) to surface N (which had bonds to 1 H and 3 Ti), 1.80 Å", "adsorbate P (which had bonds to 3 Cl) to surface N (which had bonds to 1 H and 3 Ti), 1.80 Å"], "energy_from_the_same_zero_eV": -0.24}], "structure": {"about": "In Å, from the slab's nearest atom, with z along the outward normal.", "cell_ang": [[10.347, 0.0, 0.0], [-5.174, 8.961, 0.0], [0.0, 0.0, 31.0]], "adsorbate": ["P 1.73 -2.99 3.18", "Cl 3.57 -2.99 2.22", "Cl 0.82 -1.41 2.21", "Cl 0.82 -4.58 2.21"], "nearest_atoms_of_the_slab": ["H 0.00 0.00 0.00", "H 0.00 -6.00 0.00", "H 5.20 -3.00 0.00", "H 2.60 -4.49 0.00", "H 2.60 -1.50 0.00", "H 0.01 -3.00 0.00", "N 0.01 -5.98 -1.01", "N 0.01 0.00 -1.01", "N 5.19 -2.99 -1.01", "N 0.01 -2.99 -1.02", "N 2.60 -1.49 -1.02", "N 2.60 -4.48 -1.02"]}}, "as_the_other_functionals_relaxed_it": {"rev-vdW-DF2": {"lattice_longer_by_percent": 0.1, "distance_from_its_Cl_to_H_ang": 2.8}, "vdW-DF2": {"lattice_longer_by_percent": 2.5, "distance_from_its_Cl_to_H_ang": 2.83}}, "orbital_levels_from_the_vacuum_eV": {"about": "An empty level within 1.2 eV of the vacuum is left out.", "r²SCAN+rVV10": {"free_adsorbate": {"highest_filled": -7.31, "lowest_empty": -2.1}}}, "runs_below": "They are those on the slab with its adsorbate, and any that ran out of memory. The references' had like inputs, and are left out with their warnings. The first steps were stopped after six on purpose, which the DFT code can call a failure.", "run_times": ["relaxations with a learned potential, and not DFT (124 atoms): 16 s on one shared H100.", "search for poses with the learned potential PET-MAD-S 1.6.0 and D3 (124 atoms): 1,250 s on 16 vCPUs (AMD EPYC).", "r²SCAN+rVV10 first steps from several poses in the DFT code, 3 runs (124 atoms): 991 to 1,474 s each on 8 vCPUs (Intel Xeon).", "r²SCAN+rVV10 relaxation, 2 runs (124 atoms): 68 to 147 s each on 8 vCPUs (AMD EPYC).", "r²SCAN+rVV10 forces at displaced structures, for vibrations, in the DFT code (124 atoms): 2,700 s on 8 vCPUs (Intel Xeon).", "run in the DFT code that needed more memory, 2 runs: 398 to 454 s each on 8 vCPUs (AMD EPYC).", "r²SCAN+rVV10 single point (124 atoms): 659 s on 16 vCPUs (Intel Xeon).", "r²SCAN+rVV10 single point, 3 runs (124 atoms): 531 to 2,373 s each on 8 vCPUs (AMD EPYC, Intel Xeon).", "rev-vdW-DF2 relaxation (124 atoms): 469 s on 8 vCPUs (Intel Xeon).", "rev-vdW-DF2 single point (124 atoms): 178 s on 8 vCPUs (AMD EPYC).", "vdW-DF2 relaxation (124 atoms): 1,139 s on 8 vCPUs (Intel Xeon).", "vdW-DF2 single point (124 atoms): 93 s on 16 vCPUs (AMD EPYC)."]}